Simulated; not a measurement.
{"formula": "Sr3Au4As2", "space_group": "C2/m", "property": "electric field gradients and quadrupole couplings", "method": {"name": "r²SCAN+rVV10", "program": "dft", "known_error": "These runs use's own PAW data, which differ from the ground state's."}, "notes": ["The gradients are for atoms at rest. Vzz is the tensor's principal value of largest size. A coupling is the size of eQVzz/h, for the isotope's tabulated quadrupole moment Q (Stone, IAEA, INDC(NDS)-0833, 2021). A site's number counts its element's sites in the structure's order.", "Spin–orbit coupling is left out, which can move the gradients at and beside Au. In our tests it moved some heavy elements' by next to nothing, and Bi's in Bi₂Se₃ by over half."], "caution": "Some of these results are doubtful; see the notes after them.", "structure": {"cell": {"a": 11.4, "b": 4.518, "c": 8.96, "beta": 107.21}, "sites": [["Sr", "2a", 0, 0, 0], ["Sr", "4i", 0.3337, 0, 0.3379], ["Au", "4i", 0.0538, 0, 0.381], ["Au", "4i", 0.2799, 0, 0.9352], ["As", "4i", 0.393, 0, 0.7209]], "relaxed_in": "r²SCAN+rVV10", "starting_structure": "a calculated one from the Alexandria database"}, "values": {"sites": {"Sr1": {"Vzz_1e21_V_per_m2": -1.56, "asymmetry": 0.7, "isotope": "87Sr", "quadrupole_coupling_size_MHz": 11.5, "highest_NQR_line_MHz": 1.84}, "Sr2": {"Vzz_1e21_V_per_m2": -1.84, "asymmetry": 0.08, "isotope": "87Sr", "quadrupole_coupling_size_MHz": 13.6, "highest_NQR_line_MHz": 2.26}, "Au1": {"Vzz_1e21_V_per_m2": 47.1, "asymmetry": 0.13, "Vzz_axis": "at 89° to its shortest bond (to As)", "isotope": "197Au", "quadrupole_coupling_size_MHz": 623, "highest_NQR_line_MHz": 312}, "Au2": {"Vzz_1e21_V_per_m2": 41.7, "asymmetry": 0.35, "Vzz_axis": "at 89° to its shortest bond (to As)", "isotope": "197Au", "quadrupole_coupling_size_MHz": 552, "highest_NQR_line_MHz": 282}, "As": {"Vzz_1e21_V_per_m2": -14.8, "asymmetry": 0.29, "isotope": "75As", "quadrupole_coupling_size_MHz": 111, "highest_NQR_line_MHz": 56.5}}}, "ground_state": {"method": "r²SCAN+rVV10", "program": "dft", "energy_above_hull_meV_per_atom": 25, "magnetic_order": "none"}, "notes_on_the_results": {"notes": ["By Löwdin's projections in the DFT code, Au1's d orbitals hold 9.65 electrons, and dxy + dx²−y² − (dxz + dyz)/2 − dz² is −0.05, with z along the axis of Vzz; Au2's d orbitals hold 9.69 electrons, and dxy + dx²−y² − (dxz + dyz)/2 − dz² is −0.04, with z along the axis of Vzz. These counts move charge from anions to cations, so they compare only between sites with like neighbours, and to about 0.03 electron. A positive imbalance makes Vzz more positive, but uneven p orbitals, which aren't counted, often outweigh it.", "The gradient at Au1 and Au2 is less sure than the known error says. Those of linear gold(I) were 11 to 38% too small, and those of square-planar gold(III) up to 1.9 mm/s off, most of all where the measured one is near zero.", "At Sr1, Sr2 and As, a coarser mesh of k-points may change the gradient by up to a quarter, or by 0.04 × 10²¹ V/m² where it is small."]}, "run_times": {"this_property": ["r²SCAN+rVV10 single point with electric field gradients (9 atoms, 1,920 k-points): 3.9 min on 16 vCPUs (Intel Xeon).", "r²SCAN+rVV10 single point with electric field gradients on a coarser k-mesh as a check (9 atoms, 972 k-points): 4.8 min on 4 vCPUs (Intel Xeon).", "r²SCAN+rVV10 single point (9 atoms, 480 k-points): 19 s on 16 vCPUs (AMD EPYC).", "Together these used 86 vCPU-minutes."]}}